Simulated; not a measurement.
{"formula": "TaRu3", "space_group": "R-3m", "property": "surface energy and work function", "of": {"face": "(0 1 -1 2)", "terminations": ["TaRu, with 2 Ru at 0.23 Å and TaRu at 0.46 Å beneath it as cut", "2 Ru, with TaRu at 0.25 Å and 2 Ru at 0.50 Å beneath it as cut"]}, "method": {"name": "r²SCAN on a slab", "program": "dft", "known_error": "In our r²SCAN tests, work functions were 0.2 eV too low on average and up to 0.7 (37 faces of 16 crystals), and five elements' mean surface energies within 21% of measurement; compounds' are untested."}, "notes": ["The surface stress is rough: in our test on one face of a metal, it went from 0.8 to 1.9 N/m with the mesh and the thickness.", "The cut breaks 24.7 Ru–Ru (2.68 to 2.76 Å) and 24.7 Ta–Ru (2.67 to 2.76 Å) bonds per nm², for the two new faces together.", "The slab's two sides differ, so its energy and stress are their means, and any pair of numbers is in the order of the terminations.", "The slab is bare and stoichiometric. A learned potential (PET-OMat) chose its cut and starting positions, from which r²SCAN relaxed it, with its middle held. A reconstruction may have been missed, and no other thickness was tried.", "The values leave out spin–orbit coupling."], "structure": {"cell": {"a": 5.517, "c": 19.825}, "sites": [["Ta", "3a", 0, 0, 0], ["Ta", "6c", 0, 0, 0.2252], ["Ru", "9e", 0.5, 0, 0], ["Ru", "18h", 0.1665, 0.8335, 0.1124]], "relaxed_in": "r²SCAN", "starting_structure": "a calculated one from the Alexandria database", "slab": {"atoms": 36, "thickness_A": 12.9, "surface_cell": {"a": 5.52, "b": 7.34, "gamma": 90.0}}}, "values": {"mean_surface_energy_J_per_m2": 2.7, "work_function_eV": [4.72, 4.67], "mean_tensile_surface_stress_averaged_over_directions_N_per_m": 3.3, "outer_atoms_move_out_from_slab_middle_A": [{"Ru": -0.05, "Ta": -0.16}, {"Ru": -0.07}]}, "ground_state": {"method": "r²SCAN", "program": "dft", "energy_above_hull_meV_per_atom": 67, "magnetic_order": "none"}, "run_times": {"this_property": ["The learned potential PET-OMat, first guess at the structure, which DFT may not use (12 atoms): 8 s on 4 vCPUs (AMD EPYC).", "The learned potential PET-OMat, screening and relaxations of candidate slabs, 3 runs (at most 112 atoms): from 60 s (1 face) to 3.0 min (13 faces) on 16 vCPUs (AMD EPYC), summing to 5.1 min.", "r²SCAN relaxation in a fixed cell, 4 runs (cell with vacuum): from 28 s (24 atoms, 49 k-points, 6 steps) to 4.5 min (72 atoms, 21 k-points, 9 steps) on 16 vCPUs, summing to 7.7 min.", "r²SCAN single point, 8 runs: from 14 s (12 atoms, 10×10×10 k-mesh) to 2.5 min (72 atoms, 40 k-points, cell with vacuum) on 16 vCPUs, summing to 11 min.", "Together these used 6.2 vCPU-hours.", "These runs were for 4 cuts of its faces together."]}}